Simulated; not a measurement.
{"formula": "Sr2Pd3AgGe4", "space_group": "P-4m2", "property": "orbital make-up of the electronic states", "method": {"name": "r²SCAN, with Löwdin's projections of the states", "program": "our DFT code", "known_error": "In our tests on 61 crystals, our DFT code and VASP agreed within 0.05 eV on a centre and 1 point on a share nine times in ten, but another choice of orbitals often changes a share by 10 to 60% of itself, and typically moves a centre by 0.1 eV, or by 0.3 for an early metal's d and 0.7 for a metal's p."}, "notes": ["Our DFT code projects the states on free atoms' orbitals, made orthogonal by Löwdin's method, and our own script averages over energy, so counts and shares are approximate.", "A shell's centre is the mean energy of the middle 80% of its filled states, over all its element's atoms, and its marks are the means around their 10% and 90% points. Its count includes its share of the bonds, so a formally empty shell has one too.", "Energies are from the Fermi level, and states are counted down to −12 eV, or −17 for Ge 4s and Ge 4p. A shell may have gaps between its marks, so its centre is a mean and needn't be a level. Weight in a distant band can pull a mark far out, and the centre too.", "Densities of states are of both spins, and are converged to about 5%, except beside narrow peaks and in dips. Those at the Fermi level are averaged over about 0.1 eV, so beside a steep edge they take in its tail.", "The rest of the states lies in shells that aren't named, such as most elements' outer s, or in no orbital, as between the atoms. Most metals' empty p shells aren't projected on, so their neighbours' counts and shares take in part of that weight.", "The empty d shell of Sr is projected on for the shares, and not for the counts.", "The d shell of Sr is wide enough to take in part of the neighbours' states, so its weight at the Fermi level can be too high."], "values": {"filled_shells": {"Pd 4d": {"electrons_per_atom": 9.3, "centre_eV": -3.47, "lower_mark_eV": -4.9, "upper_mark_eV": -1.9}, "Ag 4d": {"electrons_per_atom": 9.7, "centre_eV": -5.38, "lower_mark_eV": -5.9, "upper_mark_eV": -4.0}, "Ge 4s": {"electrons_per_atom": 1.6, "centre_eV": -8.58, "lower_mark_eV": -10.2, "upper_mark_eV": -2.5}, "Ge 4p": {"electrons_per_atom": 3.1, "centre_eV": -2.84, "lower_mark_eV": -5.6, "upper_mark_eV": -0.4}}, "states_at_the_fermi_level_per_eV_per_atom": 0.46, "mean_states_per_eV_per_atom_in_ranges_from_the_fermi_level": {"−1.5 to 0 eV": 0.52, "−0.3 to 0 eV": 0.48, "0 to 0.3 eV": 0.47, "0 to 1.5 eV": 0.36}, "shares_at_the_fermi_level_percent": {"Ge 4p": 49, "Sr 4d": 19, "Pd 4d": 19, "Ge 4s": 5, "Ag 4d": 2, "the rest": 6}, "states_at_the_fermi_level_per_eV_per_atom_of_its_element": {"Sr 4d": 0.43, "Pd 4d": 0.28, "Ag 4d": 0.11, "Ge 4s": 0.055, "Ge 4p": 0.56}}, "structure": {"cell": {"a": 4.426, "c": 10.298}, "sites": [["Sr", "2g", 0, 0.5, 0.254], ["Pd", "1a", 0, 0, 0], ["Pd", "2g", 0, 0.5, 0.6223], ["Ag", "1b", 0.5, 0.5, 0], ["Ge", "1c", 0.5, 0.5, 0.5], ["Ge", "1d", 0, 0, 0.5], ["Ge", "2g", 0, 0.5, 0.8677]], "relaxed_in": "r²SCAN", "starting_structure": "a calculated one from the Alexandria database"}, "ground_state": {"method": "r²SCAN", "program": "our DFT code", "energy_above_hull_meV_per_atom": 43, "magnetic_order": "none"}, "notes_on_the_results": {"notes": ["Within 1.5 eV of the Fermi level the density of states, per eV and atom and averaged over about 0.1 eV, is highest (0.58) at −0.95 eV. Within 1.5 eV of the Fermi level it is lowest (0.25) at +1.35 eV."]}, "run_times": {"this_property": ["Our DFT code, r²SCAN single point with density of states, 2 runs (10 atoms, 256 k-points, 1,575-point k-mesh for the density of states): 34 to 36 s each on 16 vCPUs (AMD EPYC).", "Of these, the runs added for the analysis of the shells (methods run: r²SCAN) used 9.1 vCPU-minutes.", "Of these, the runs added for the analysis of the Fermi level (methods run: r²SCAN) used 9.6 vCPU-minutes.", "A calculation may also rest on runs that weren't added for it."]}}